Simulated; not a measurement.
{"material": "rock-salt SrO with 1 Ba for Sr in 16 formula units, stress-free", "wanted": "its energy against competing phases", "series": ["rock-salt MO with 1 Ba for M in 16 formula units, stress-free: M changes", "rock-salt SrO with 1 M for Sr in 16 formula units, stress-free: M changes", "rock-salt SrO with n times 1 Ba for Sr, with its cations in a quasi-random order, stress-free: the share changes"], "method": "Plane-wave PAW DFT in VASP 6.6.1 (a patched build, r10), at 0 K and without spin, in a neutral periodic cell, Sr₁₅BaO₁₆. It has a cutoff of 600 eV, mostly the GW potentials, a correction for Pulay stress, and 16 k-points, moved a quarter of a step off Γ. The learned potential PET-MAD searched for distortions from 34 shaken starts, and PBEsol relaxed its lowest minimum. Each functional relaxed the atoms and the lattice itself, and went on downhill wherever a vibration at Γ was unstable, alone or with a strain, whose stiffness was taken from the learned potential. So only distortions with this cell's period were tried. Each other phase has its own search and relaxations, in a cell and on a k-mesh of its own. HSE06's energies are for the r²SCAN+rVV10 structures, as PBEsol's on a fine k-mesh plus the hybrid's change from it on a coarse one.", "definitions": "A formula unit is that of the undoped host, SrO, with its share of any added or missing atoms. Energies have no zero-point or thermal part, and no surfaces. A cell's framework is the bonds of the cations on Sr's sites, up to 1.3 times each one's mean length. The cell counts as its phase while it keeps most of the ideal framework's bonds, gains few others, and keeps roughly its shape, so it may be tilted, distorted, or rebuilt around a dopant. Coordinations are Hoppe's effective ones. Other compounds of these elements, which weren't tried, may lie lower.", "known_errors": ["Against measurements, where the first method is judged by marks that were set beforehand.", "Whether (Be,Mg)O films grow as rock salt or as wurtzite, in r²SCAN+rVV10, PBEsol, the LDA and HSE06: it's right in 2, 2, 2 and 2 of 2 (mark 100%). That passes.", "No energy of splitting has a check against measurements.", "In four cases, finer k-meshes moved these energies by up to 1.5 meV per formula unit (6% of that difference), and HSE06's by up to 4 meV (1% of that one).", "A doped cell is one arrangement, and not an average over them. So the arrangement, and the cell's shape, can decide the sign of a change, and of a trend with the share.", "The learned potential slightly favours polar forms. Of the first 135 cells that were searched again from another seed, two ended lower, by 1 and 4 meV per formula unit. "], "a_formula_unit_could_split_into": {"rock-salt SrO": 0.937, "rock-salt BaO": 0.063}, "its energy over the compounds into which it could split, in meV per formula unit": {"r²SCAN+rVV10": 15.3, "PBEsol": 13.4, "LDA": 14.8, "HSE06": 15.8, "methods_agree_on_the_sign": "yes"}, "each_phase_in_r²SCAN+rVV10": {"rock-salt": {"space_group": "Im-3m", "a_b_c_A": [5.168, 5.168, 5.168], "volume_per_formula_unit_A3": 34.51, "mean_bond_A_and_coordination": {"Sr": [2.578, 6.0], "Ba": [2.661, 6.0]}, "framework's_bonds": {"ideal": 96, "lost": 0, "new": 0}, "largest_shift_from_an_ideal_site_A": 0.08, "HSE06_gap_eV": 4.57}, "rock-salt SrO": {"space_group": "Fm-3m", "a_b_c_A": [5.142, 5.142, 5.142], "volume_per_formula_unit_A3": 33.99, "mean_bond_A_and_coordination": {"Sr": [2.571, 6.0]}, "framework's_bonds": {"ideal": 48, "lost": 0, "new": 0}, "largest_shift_from_an_ideal_site_A": 0.0, "HSE06_gap_eV": 4.81}, "rock-salt BaO": {"space_group": "Fm-3m", "a_b_c_A": [5.521, 5.521, 5.521], "volume_per_formula_unit_A3": 42.08, "mean_bond_A_and_coordination": {"Ba": [2.761, 6.0]}, "framework's_bonds": {"ideal": 48, "lost": 0, "new": 0}, "largest_shift_from_an_ideal_site_A": 0.0, "HSE06_gap_eV": 3.31}}, "run_times": ["a search with the learned potential PET-MAD, 3 runs (16 to 32 atoms): 40 to 66 s each on 16 vCPUs (AMD EPYC, Intel Xeon).", "PBEsol relaxation in VASP, 2 runs (32 atoms): 596 to 880 s each on 32 vCPUs (AMD EPYC).", "PBEsol forces on displaced atoms in VASP (32 atoms): 1,707 s on 32 vCPUs (AMD EPYC).", "r²SCAN+rVV10 relaxation in VASP (32 atoms): 1,034 s on 32 vCPUs (Intel Xeon).", "PBEsol permittivity and Born charges by perturbation theory in VASP, 2 runs (32 atoms): 2,659 to 2,851 s each on 32 vCPUs (AMD EPYC, Intel Xeon).", "r²SCAN+rVV10 forces on displaced atoms in VASP, 3 runs (32 atoms): 698 to 1,313 s each on 32 vCPUs (AMD EPYC, Intel Xeon).", "r²SCAN+rVV10 relaxation under constant forces in VASP (32 atoms): 1,526 s on 32 vCPUs (AMD EPYC).", "r²SCAN+rVV10 levels on a fine mesh in VASP (32 atoms): 485 s on 32 vCPUs (Intel Xeon).", "PBEsol relaxation under constant forces in VASP (32 atoms): 414 s on 32 vCPUs (AMD EPYC).", "PBEsol levels on a fine mesh in VASP, 2 runs (32 atoms): 328 to 467 s each on 32 vCPUs (AMD EPYC, Intel Xeon).", "LDA relaxation in VASP (32 atoms): 707 s on 32 vCPUs (AMD EPYC).", "LDA forces on displaced atoms in VASP (32 atoms): 690 s on 32 vCPUs (AMD EPYC).", "LDA permittivity and Born charges by perturbation theory in VASP (32 atoms): 2,165 s on 32 vCPUs (AMD EPYC).", "LDA relaxation under constant forces in VASP (32 atoms): 346 s on 32 vCPUs (Intel Xeon).", "LDA levels on a fine mesh in VASP (32 atoms): 524 s on 32 vCPUs (AMD EPYC).", "HSE06 single point in VASP, 3 runs (16 to 32 atoms): 338 to 2,749 s each on 32 vCPUs (AMD EPYC).", "dielectric-dependent hybrid single point in VASP (32 atoms): 2,577 s on 32 vCPUs (AMD EPYC).", "PBEsol relaxation in VASP, 4 runs (16 atoms): 122 to 214 s each on 16 vCPUs (AMD EPYC).", "PBEsol forces on displaced atoms in VASP, 2 runs (16 atoms): 356 to 486 s each on 16 vCPUs (AMD EPYC).", "r²SCAN+rVV10 relaxation in VASP, 2 runs (16 atoms): 925 to 1,218 s each on 16 vCPUs (AMD EPYC).", "PBEsol permittivity and Born charges by perturbation theory in VASP, 2 runs (16 atoms): 752 to 1,070 s each on 16 vCPUs (AMD EPYC).", "r²SCAN+rVV10 forces on displaced atoms in VASP, 3 runs (16 atoms): 663 to 1,448 s each on 16 vCPUs (AMD EPYC).", "LDA relaxation in VASP, 2 runs (16 atoms): 287 to 299 s each on 16 vCPUs (AMD EPYC).", "LDA forces on displaced atoms in VASP, 2 runs (16 atoms): 158 to 439 s each on 16 vCPUs (AMD EPYC, Intel Xeon).", "PBEsol levels on a fine mesh in VASP, 2 runs (16 atoms): 141 to 188 s each on 16 vCPUs (AMD EPYC, Intel Xeon)."]}